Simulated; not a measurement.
{"formula": "Y3RhO6", "space_group": "R-3", "property": "band gap", "method": {"name": "HSE06, without phonons or spin–orbit coupling, but for the values that name the coupling", "program": "dft"}, "notes": ["If this gap lies between the filled and the empty d levels of Rh, excitations within that shell can absorb light far below it.", "Coordinates of k are in the reciprocal axes of the conventional cell."], "structure": {"cell": {"a": 9.46, "c": 10.572}, "sites": [["Y", "18f", 0.0439, 0.2668, 0.1982], ["Rh", "3a", 0, 0, 0], ["Rh", "3b", 0, 0, 0.5], ["O", "18f", 0.0291, 0.1885, 0.885], ["O", "18f", 0.0296, 0.207, 0.4025]], "relaxed_in": "r²SCAN", "starting_structure": "a calculated one from the Alexandria database"}, "values": {"band_gap_eV": 3.87, "gap_type": "direct", "valence_top_at": "zone-boundary point k = (0.5, 0.5, 0)", "conduction_bottom_at": "zone-boundary point k = (0.5, 0.5, 0)", "least_direct_gap_eV": 3.87, "band_gap_with_spin_orbit_eV": 3.84}, "ground_state": {"method": "r²SCAN", "program": "dft", "energy_above_hull_meV_per_atom": 32, "band_gap_eV": 2.29, "magnetic_order": "none"}, "notes_on_the_results": {"notes": ["The gap with spin–orbit coupling is HSE06's, less the 0.03 eV that the coupling takes from the gap in r²SCAN on this structure."], "on_the_method": {"known_error": "In our tests on 13 compounds of Ru, Rh or Os without moments, to which it gave under 2.3 eV, HSE06's gap was always wider than the measured one, by 0.35 eV on average."}}, "run_times": {"this_property": ["HSE06 single point with band energies (20 atoms, 54 k-points, bands at 2 k-points): 36 s on 16 vCPUs (AMD EPYC).", "r²SCAN+SOC single point with band energies (20 atoms, 54 k-points, with a search for the band edges over many further k-points): 13 s on 16 vCPUs (AMD EPYC).", "Together these used 13 vCPU-minutes.", "Of these, the runs added for a study of the band edges with spin–orbit coupling (methods run: r²SCAN+SOC) used 3.5 vCPU-minutes.", "A calculation may also rest on runs that weren't added for it."]}}